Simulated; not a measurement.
{"formula": "UO2(SO4)", "space_group": "P2_1/c", "property": "band gap", "method": {"name": "HSE06, without phonons or spin–orbit coupling, but for the values that name the coupling", "program": "dft"}, "notes": ["The change that spin–orbit coupling makes to the gap is from HSE06 made self-consistent with it.", "Coordinates of k are in the reciprocal axes of the conventional cell."], "structure": {"cell": {"a": 6.776, "b": 5.829, "c": 12.9, "beta": 102.8}, "sites": [["U", "4e", 0.1818, 0.2562, 0.3377], ["S", "4e", 0.2823, 0.5423, 0.6038], ["O", "4e", 0.0981, 0.5252, 0.2719], ["O", "4e", 0.1116, 0.705, 0.5938], ["O", "4e", 0.2522, 0.509, 0.8993], ["O", "4e", 0.257, 0.1488, 0.1748], ["O", "4e", 0.2872, 0.0505, 0.9985], ["O", "4e", 0.4724, 0.6637, 0.6475]], "relaxed_in": "r²SCAN", "starting_structure": "a calculated one from the Materials Project"}, "values": {"band_gap_eV": 4.17, "gap_type": "direct", "valence_top_at": "Γ", "conduction_bottom_at": "Γ", "least_direct_gap_eV": 4.17, "band_gap_with_spin_orbit_eV": 3.85, "gap_type_with_spin_orbit": "indirect, but nearly direct", "least_direct_gap_with_spin_orbit_eV": 3.86}, "ground_state": {"method": "r²SCAN", "program": "dft", "energy_above_hull_meV_per_atom": 0, "band_gap_eV": 2.42, "band_gap_with_spin_orbit_eV": 2.04, "magnetic_order": "none"}, "notes_on_the_results": {"notes": ["The valence bands are as high at the zone-boundary point k = (0.5, 0, 0), to within 0.01 eV.", "A uranyl group also absorbs light from about 2.5 eV (Skrodzki et al., 2018, Sci. Rep. 8, 11629), by an excitation within the group, which a band gap leaves out."]}, "run_times": {"this_property": ["HSE06 single point with band energies (32 atoms, 24 k-points, bands at 5 k-points): 2.8 min on 32 vCPUs (AMD EPYC).", "HSE06 single point with band energies (32 atoms, 8 k-points, bands at 1 k-point): 87 s on 16 vCPUs (AMD EPYC).", "HSE06+SOC single point with band energies (32 atoms, 8 k-points, bands at 1 k-point): 5.9 min on 32 vCPUs (AMD EPYC).", "Together these used 5.0 vCPU-hours."]}}